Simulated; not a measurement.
{"formula": "Ca4Pt2Zn3", "space_group": "C2/m", "property": "plasma frequency and Fermi velocity", "method": {"name": "r²SCAN", "program": "The DFT code and BoltzTraP2 26.3.1", "known_error": "In our tests on 28 metals, its plasma frequencies missed the measured ones by 13% in the median and were mostly too high, most of all in the magnets Fe and FeSn, at 1.7 and 2.6 times the measured."}, "notes": ["BoltzTraP2 interpolated the bands from 2130 irreducible k-points. The sums over the Fermi surface are at 300 K, without spin–orbit coupling. The plasma frequency is Drude's, unscreened. All electrons are taken to have one mean free path λ, which isn't calculated. Correlations that make electrons heavier are left out."], "values": {"plasma_frequency_eV": 3.37, "rms_fermi_velocity_1e5_m_per_s": 4.62, "resistivity_times_mean_free_path_1e-16_ohm_m2": 21.7, "lowest_plasma_frequency_eV": 2.72, "highest_plasma_frequency_eV": 3.74, "resistivity_times_mean_free_path_along_best_axis_1e-16_ohm_m2": 18.5, "resistivity_times_mean_free_path_along_worst_axis_1e-16_ohm_m2": 30.5}, "structure": {"cell": {"a": 15.599, "b": 4.116, "c": 6.991, "beta": 108.77}, "sites": [["Ca", "4i", 0.2298, 0, 0.185], ["Ca", "4i", 0.4249, 0, 0.6354], ["Pt", "4i", 0.4018, 0, 0.0521], ["Zn", "2a", 0, 0, 0], ["Zn", "4i", 0.0974, 0, 0.7279]], "relaxed_in": "r²SCAN", "starting_structure": "a calculated one from the Alexandria database"}, "ground_state": {"method": "r²SCAN", "program": "dft", "energy_above_hull_meV_per_atom": 57, "magnetic_order": "none"}, "notes_on_the_results": {"notes": ["The plasma frequency is 3.74 eV along b, 3.56 at 16° from [10−1] and 2.72 at 27° from [101], with a root mean square of 3.37. On their own k-mesh, these sums have 0.48 states per eV and atom at the Fermi level.", "The resistivity times λ is 18.5 × 10⁻¹⁶ Ω m² along b, 19.5 at 15° from [10−1] and 30.5 at 29° from [101], with a harmonic mean of 21.7."]}, "run_times": {"this_property": ["r²SCAN single point with band energies, 8 runs (9 atoms, 225 k-points): from 12 s (bands at 112 k-points) to 28 s (bands at 783 k-points) on 16 vCPUs (AMD EPYC), summing to 2.6 min.", "BoltzTraP2, band interpolation and Boltzmann transport, 4 runs (9 atoms): from 7 s (4 bands, 112 irreducible k-points) to 39 s (5 bands, 2,130 irreducible k-points) on 4 vCPUs (AMD EPYC), summing to 64 s.", "Together these used 47 vCPU-minutes."]}}